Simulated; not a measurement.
{"formula": "Nb6VFe", "space_group": "I4/mmm", "property": "magnetic ground state among collinear orders", "method": {"name": "r²SCAN", "program": "dft", "known_error": "On metals of V to Ni other than oxides and halides in our tests, it told rightly whether a magnet has a net moment or is an antiferromagnet in 82 of 96, made strong magnets' net moments 14% too large on average, and gave moments to 13 of 22 that have no magnetic order. Its competing phases and elements may have used any of our builds. Put on one zero, their energies agreed within 0.13 meV per atom in nine of ten, but about one magnetic run in fifty ended in another state."}, "notes": ["The moments are spins alone, and a site's is that within a sphere whose radius is about 0.4 of its atom's shortest bond.", "A label such as Nb1 counts that element's sites, in the structure's order.", "r²SCAN puts the magnetic metals Cr, Fe and Co too low in energy beside many of their compounds, so one that has been made can seem unstable, most of all where that element is among its competing phases.", "Plain r²SCAN's moments in the antiferromagnetic metals that we tested were about right where the measured ones are large, but 1 to 2 μB too high where those are about 2 μB or less. Plain r²SCAN also gives moments, small or large, to many metals that have no magnetic order."], "caution": "Some of these results are doubtful; see the notes after them.", "structure": {"cell": {"a": 4.563, "c": 12.783}, "sites": [["Nb", "4e", 0, 0, 0.2465], ["Nb", "8g", 0, 0.5, 0.1196], ["V", "2a", 0, 0, 0], ["Fe", "2b", 0, 0, 0.5]], "relaxed_in": "r²SCAN", "starting_structure": "a calculated one from the Alexandria database"}, "values": {"magnetic_order": "antiferromagnetic", "kind_of_order_is_decided_in_this_method": true, "net_moment_μB_per_formula_unit": 0.0, "site_moments_μB": {"Nb1": [0.06, -0.06], "V": [1.03, -1.03], "Fe": [2.03, -2.03]}, "list_of_orders": [{"order": "the ground state's order (spins opposed in half of the Fe–V pairs at 3.22 Å, all of the V–V pairs at 4.55 Å and none of the Fe–V pairs at 6.44 Å)", "energy_meV_per_magnetic_atom": -10.9}, {"order": "spins opposed in half of the Fe–V pairs at 3.22 Å, none of the V–V pairs at 4.55 Å and half of the Fe–V pairs at 6.44 Å", "energy_meV_per_magnetic_atom": -5.3}, {"order": "spins opposed in none of the Fe–V pairs at 3.22 Å, none of the V–V pairs at 4.55 Å and all of the Fe–V pairs at 6.44 Å", "energy_meV_per_magnetic_atom": -2.4}, {"order": "Fe opposed to V (spins opposed in all of the Fe–V pairs at 3.22 Å, none of the V–V pairs at 4.55 Å and all of the Fe–V pairs at 6.44 Å)", "energy_meV_per_magnetic_atom": -0.1}, {"order": "parallel spins", "energy_meV_per_magnetic_atom": 0}]}, "ground_state": {"method": "r²SCAN", "program": "dft", "energy_above_hull_meV_per_atom": 78}, "notes_on_the_results": {"notes": ["By their coarse meshes of k-points, the list's energies can be several meV off.", "Spins are opposed in half of the Fe–V pairs at 3.23 Å and in all of the Fe–Fe pairs at 4.56 Å. The spins form alternating (110) layers, 3.2 Å apart.", "This is the lowest state found from 14 collinear starts. The list's distances and energies, per V or Fe atom, are from rougher runs with fewer k-points, on the structure relaxed from parallel spins. With the two compared states relaxed and with the full k-points, this state lies 14.2 meV per V or Fe atom below parallel spins. The list leaves out further states, from +1.8 up."]}}